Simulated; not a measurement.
{"formula": "Mg7In5", "space_group": "C2/m", "property": "optical response and colour of a metal", "method": {"name": "r²SCAN", "program": "dft", "known_error": "In our tests on 21 metals, its reflectance near 633 nm missed the measured one by 4 percentage points in the median, but by 19 to 28 in copper, TiN and AuAl₂, and in an earlier test by 38 in VN."}, "notes": ["The spectrum is that of independent particles, without local fields or spin–orbit coupling. The free electrons' damping isn't calculated, but taken as 0.1 eV. The transitions between bands are smeared by 0.1 eV, and their lifetimes, which would smooth peaks and dips, are left out.", "A reflectance is a flat surface's at normal incidence, and the colour is that of its mirror reflection in daylight. They and ε are means over polarisations. The film is free-standing and has that mean ε, and the sunlight is AM1.5G. The sphere is far smaller than the wavelength, and a value for a range is a mean over photon energy.", "The lowest plasmon is taken as the first energy at which ε₁ rises through zero with an ε₂ under 2, or under 5 if that zero is sharp. The strongest peak of energy loss can lie far higher. Over 8 eV ε₁ often grazes zero, so the plasmon can be many eV wide, and another zero could have counted. Its energy hasn't been tested against measurement."], "values": {"unscreened_plasma_energy_of_free_electrons_eV": 6.34, "least_unscreened_plasma_energy_over_polarisations_eV": 5.92, "polarisation_of_plasmon_and_onset": "in the direction in which the crystal conducts best", "lowest_plasmon_eV": 11.35, "interband_onset_eV": null, "reflectance_percent": {"450 nm": 88, "550 nm": 88, "633 nm": 87, "650 nm": 87}, "permittivity_at_633_nm": {"ε1": -36, "ε2": 17}, "interband_ε2": {"0.5 eV": 203, "0.75 eV": 106, "1 eV": 69, "1.25 eV": 57, "1.5 eV": 34, "2 eV": 16, "3 eV": 4.7, "5 eV": 0.9}, "plasmonic_quality_−ε1/ε2_at_633_nm": 2.1, "colour_CIELAB": {"L*": 95, "a*": 0, "b*": 0, "C*": 0}, "sunlight_absorbed_by_an_opaque_piece_percent": 13, "daylight_through_a_10_nm_film_percent": 16, "width_of_hyperbolic_range_eV": 0.0, "absorption_of_a_small_sphere_in_water_um2_per_um3": {"400 to 700 nm": 4.9, "700 to 1350 nm": 1.3}, "mean_interband_ε2_from_800_to_2500_nm": 84}, "structure": {"cell": {"a": 15.827, "b": 3.357, "c": 11.834, "beta": 118.24}, "sites": [["Mg", "2a", 0, 0, 0], ["Mg", "4i", 0.1455, 0, 0.7522], ["Mg", "4i", 0.1664, 0, 0.5038], ["Mg", "4i", 0.4729, 0, 0.7469], ["In", "2d", 0, 0.5, 0.5], ["In", "4i", 0.191, 0, 0.2576], ["In", "4i", 0.3383, 0, 0.0088]], "relaxed_in": "r²SCAN", "starting_structure": "a calculated one from the Alexandria database"}, "ground_state": {"method": "r²SCAN", "program": "dft", "energy_above_hull_meV_per_atom": 46, "magnetic_order": "none"}, "notes_on_the_results": {"notes": ["The free electrons' plasma energy is 6.34 eV (6.6 nearly perpendicular to the ab plane, 6.4 along b and 5.9 at 7° from a). The plasmon is given for light polarised in the direction in which the crystal conducts best. With the transitions between bands, the lowest plasmon lies at 11.35 eV, where that polarisation's ε₁ rises through zero and ε₂, with the free electrons' part, is 0.09.", "For light polarised in the direction in which the crystal conducts best, the ε₂ of the transitions between bands is already over 1 at 0.3 eV, the lowest energy that is looked at, so no onset is given. A clear window, in which it stays under 1 just above the plasmon, is looked for only where the plasmon lies under 5 eV.", "At 633 nm, depending on the polarisation, the reflectance runs from 85 to 90%, a contrast of 5 points.", "The absorption of a small sphere of it in water has no strong, clear peak between 0.5 and 5 eV, but rises to 134 μm² per μm³ by 5 eV. The sphere's plasmon needs ε₁ near −3.5 and a small ε₂."]}, "run_times": {"this_property": ["r²SCAN single point with independent-particle optics (12 atoms, 216 k-points, 108-point k-mesh for the optics, 148 bands, k·p interpolation between the k-points): 52 s on 16 vCPUs (AMD EPYC)."]}}